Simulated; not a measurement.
{"formula": "PtAu15", "space_group": "P-6m2", "property": "electric field gradients and quadrupole couplings", "method": {"name": "r²SCAN", "program": "dft", "known_error": "In our tests on 74 crystals, 83 quadrupole couplings of various elements lay typically 10% from the measured ones, and within 25% four times in five, though small ones can be far off."}, "notes": ["Spin–orbit coupling is left out, which can move the gradients at and beside Pt and Au. In our tests it moved some heavy elements' by next to nothing, and Bi's in Bi₂Se₃ by over half."], "caution": "Some of these results are doubtful; see the notes after them.", "structure": {"cell": {"a": 5.757, "c": 9.709}, "sites": [["Pt", "1a", 0, 0, 0], ["Au", "1b", 0, 0, 0.5], ["Au", "2h", "1/3", "2/3", 0.2516], ["Au", "3j", 0.4994, 0.5006, 0], ["Au", "3k", 0.5008, 0.4992, 0.5], ["Au", "6n", 0.8342, 0.1658, 0.2473]], "relaxed_in": "r²SCAN", "starting_structure": "a calculated one from the Alexandria database"}, "values": {"sites": null}, "ground_state": {"method": "r²SCAN", "program": "dft", "energy_above_hull_meV_per_atom": 12, "magnetic_order": "none"}, "notes_on_the_results": {"notes": ["The gradients are for atoms at rest. Vzz is the tensor's principal value of largest size, in 10²¹ V/m², and η its asymmetry. C_Q is the size of eQVzz/h, for ¹⁹⁷Au, which has spin 3/2 and Q = +547 mb (Stone, IAEA, INDC(NDS)-0833, 2021). A site's number counts its element's sites in the structure's order. None is given as a value, since a gradient at Au didn't settle.", "The gradient at Au1 didn't settle, since its Vzz of about +1.78 changes by 0.55 on a coarser mesh of k-points.", "At Au2, Vzz = +1.64 along c and η = 0, so ¹⁹⁷Au has C_Q = 21.6 MHz and its NQR line at 10.8 MHz. A coarser mesh of k-points changes it by 17%.", "At Au3, Vzz = −8.03 at right angles to c (towards a neighbouring Pt) and η = 0.38, so ¹⁹⁷Au has C_Q = 106 MHz and its NQR line at 54.3 MHz. A coarser mesh of k-points changes it by 10%.", "The gradient at Au4 didn't settle, since its Vzz of about −0.87 changes by 0.60 on a coarser mesh of k-points.", "At Au5, Vzz = −3.34 at 50° to its shortest bond (to Au) and η = 0.63, so ¹⁹⁷Au has C_Q = 44.2 MHz and its NQR line at 23.5 MHz. A coarser mesh of k-points changes it by 9%.", "By Löwdin's projections, Au2's d orbitals hold 9.78 electrons, and dxy + dx²−y² − (dxz + dyz)/2 − dz² is −0.01, with z along the axis of Vzz; Au3's d orbitals hold 9.76 electrons, and dxy + dx²−y² − (dxz + dyz)/2 − dz² is +0.02, with z along the axis of Vzz; Au5's d orbitals hold 9.77 electrons, and dxy + dx²−y² − (dxz + dyz)/2 − dz² is 0.00, with z along the axis of Vzz. These counts move charge from anions to cations, so they compare only between sites with like neighbours, and to about 0.03 electron. A positive imbalance makes Vzz more positive, but uneven p orbitals, which aren't counted, often outweigh it.", "Vzz at other sites: Pt +1.91. Vzz at Pt is unsure, since it changes much with the k-points.", "At another element's site that isn't called unsure, a coarser mesh of k-points may change the gradient by up to a quarter, or by 0.04 × 10²¹ V/m² where it is small."]}, "run_times": {"this_property": ["r²SCAN single point with electric field gradients (16 atoms, 847 k-points, 800 eV cutoff): 2.0 min on 16 vCPUs (Intel Xeon).", "r²SCAN single point with electric field gradients (16 atoms, 405 k-points, 800 eV cutoff): 3.5 min on 4 vCPUs (Intel Xeon).", "r²SCAN single point (16 atoms, 1,008 k-points): 61 s on 16 vCPUs (Intel Xeon).", "Together these used 63 vCPU-minutes."]}}